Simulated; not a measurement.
{"formula": "Nd2CuO4", "space_group": "I4/mmm", "property": "relaxed structure and ground state", "method": {"name": "optB86b-vdW", "program": "VASP 6.6.1", "in_general": "The crystal is relaxed with density functional theory in VASP, a plane-wave PAW code, using optB86b-vdW, a nonlocal van der Waals functional, with spin. DFT starts from a learned potential's guess (PET-MAD or PET-OMat) where that lies near the starting structure, and from the starting structure too where the guess goes far. A few collinear magnetic orders are tried wherever a moment survives, and the relaxation keeps the starting symmetry unless such an order lowers it. All this is at 0 K, for perfectly ordered crystals, without zero-point energy, spin–orbit coupling or a Hubbard U. VASP gives the energies, forces and stresses, and our own optimiser moves the atoms and the cell, with the stress corrected for the finite cutoff.", "caveats": ["Holding 4f in the core can leave false steps in formation energy against La and Lu, which keep it in the valence. We haven't measured them in optB86b-vdW. A frozen 4f shell overstates the lanthanides' contraction. In our r²SCAN tests against measured cells, insulators' volumes were typically 2% too large with Pr or Nd and 1 to 2% too small with Dy to Tm, against 0.5% too large with Y, La or Lu.", "The ground state's runs didn't search the filling of the open d or f shell, so a state of lower energy, perhaps with a gap, may have been missed.", "Our PAW files hold the 4f electrons of Nd in the core, as those of a trivalent ion, so its 4f moments and levels are left out unless a method treats that shell by name."]}, "notes": ["Nd is calculated as trivalent, with its 4f electrons held in the core, so their moment and levels are left out.", "Holding 4f in the core can leave false steps in formation energy against La and Lu, which keep it in the valence. We haven't measured them in optB86b-vdW. A frozen 4f shell overstates the lanthanides' contraction. In our r²SCAN tests against measured cells, insulators' volumes were typically 2% too large with Pr or Nd and 1 to 2% too small with Dy to Tm, against 0.5% too large with Y, La or Lu."], "values": {"volume_Å3_per_atom": 13.64, "density_g_per_cm3": 7.24, "formation_energy_eV_per_atom": -2.75, "band_gap_eV": 0.0, "magnetic_order_without_4f_moments": "ferromagnetic", "net_spin_moment_without_4f_moments_μB_per_formula_unit": 0.09, "largest_atomic_spin_moment_without_4f_moments_μB": 0.05}, "structure": {"cell": {"a": 3.953, "c": 12.223}, "sites": [["Nd", "4e", 0, 0, 0.3509], ["Cu", "2a", 0, 0, 0], ["O", "4c", 0, 0.5, 0], ["O", "4d", 0, 0.5, 0.25]], "relaxed_in": "optB86b-vdW", "starting_structure": "a measured one from the Crystallography Open Database", "before_relaxation": {"space_group": "I4/mmm", "cell": {"a": 3.949, "c": 12.187}, "sites": [["Nd", "4e", 0, 0, 0.3511], ["Cu", "2a", 0, 0, 0], ["O", "4c", 0, 0.5, 0], ["O", "4d", 0, 0.5, 0.25]]}}, "measured": ["Measured at 293 K: a = 3.949 Å and c = 12.187 Å (Makarova et al., Acta Crystallographica B, 1996; COD 2101454). The relaxed volume is 0.5% larger. In the measured cell, the relaxed fractional coordinates put every atom within 0.01 Å of its measured place."], "notes_on_the_results": {"notes": ["Relaxed Nd₂CuO₄: space group I4/mmm, 7 atoms in the primitive cell, 13.64 Å³ per atom, 7.24 g/cm³", "Neighbours: Nd has 8 O (4 at 2.33 and 4 at 2.69 Å) [NdO₈ cube]. Cu has 4 O at 1.98 Å [CuO₄ square]. O1 has 2 Cu at 1.98 Å (180° apart) and 4 Nd at 2.69 Å. O2 has 4 Nd at 2.33 Å. The shortest Nd–Cu distance is 3.34 Å, Nd–Nd 3.64 Å and Cu–Cu 3.95 Å.", "Formation energy: −2.750 eV per atom, from double hcp Nd (space group P6_3/mmc), fcc Cu (space group Fm-3m) and O₂ molecules.", "Magnetism: undecided, since the lowest states are too close to rank with confidence. The results here are for one of them, which is ferromagnetic, with a net moment of 0.09 μB per formula unit (μ₀M = 0.011 T). The pairs that O bridges at over 140° are Cu–O–Cu at 3.95 Å (180°). The moments within atomic spheres, whose radii are about 0.4 of each atom's shortest bond and so grow with it, are Cu 0.05 μB. Nd's 4f moment is left out, since its 4f electrons are held in the core.", "No state is clearly lower than this one, of those found from five collinear starts. On the structure relaxed from parallel spins, rougher runs with fewer k-points give the states these energies in meV per Cu, by the share of Cu–Cu pairs that are opposed: all at 3.95 Å (0.2 μB on Cu), −8.4; parallel (0.2 μB on Cu), −6.5; no moments, 0. With the full k-points, and relaxed only where that promised a gain, the best other state lies 0.1 meV per Cu lower. That is within these runs' error, and here parallel spins are shown.", "Band gap (optB86b-vdW): none, so it is a metal. The density of states at the Fermi level, averaged over about 0.1 eV, is 0.11 per eV per atom. Its spin polarisation is 5%, in favour of the minority spin."]}, "run_times": {"this_calculation": ["VASP, optB86b-vdW single point, 14 runs: from 21 s (7 atoms, 147 k-points, light settings) to 3.2 min (14 atoms, 256 k-points, spin-polarised) on 16 vCPUs, summing to 19 min.", "The learned potential PET-OMat, finite-difference Hessian to precondition DFT's relaxation (7 atoms): 8 s on 4 vCPUs (Intel Xeon).", "VASP, optB86b-vdW relaxation (7 atoms, 243 k-points, 3 steps): 94 s on 16 vCPUs (Intel Xeon).", "VASP, optB86b-vdW single point with band energies (7 atoms, 512 k-points, bands at 127 k-points, spin-polarised): 1.7 min on 16 vCPUs (AMD EPYC).", "Together these used 6.0 vCPU-hours."]}}